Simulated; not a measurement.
{"property": "core-level binding energies and their shifts (XPS)", "surface": "α-cristobalite SiO₂(101) with 4.9 single silanols per nm²", "species": "What this step leaves on the surface.", "step": "Next cycle's ligand exchange, on α-cristobalite SiO₂(101) with 4.9 single silanols per nm²: first HfCl₄ binds at O–H and loses Cl as HCl; then H₂O replaces the grafted group's Cl with OH, releasing HCl (three times); and in this step LaCp₃ binds at the grafted group's O–H and loses Cp as CpH", "equation": "Hf–O–H* + LaCp₃ → Hf–O–La(C₅H₅)₂* + CpH", "notation": "A star marks what is bound to the surface. The atoms before a grafted atom count the surface's hydrogens that its ligands have taken, and it may be bonded to more. Cp is cyclopentadienyl.", "molecules": ["HfCl₄, hafnium tetrachloride", "H₂O, water", "LaCp₃, tris(cyclopentadienyl)lanthanum", "CpH, cyclopentadiene"], "series": ["Core levels after a step on α-cristobalite SiO₂(101) with 4.9 single silanols per nm², at a grafted M–OH: LaCp₃ binds at O–H and loses Cp as CpH, changing the hydroxide or amide that is grafted beneath"], "slab": "The slab was cut from the bulk crystal, with two sheets of tetrahedra. Its lowest layers are held at the bulk's places, and their cut bonds are capped with H. Its top was annealed with the learned potential PET-MAD-S 1.6, and r²SCAN+rVV10 then chose among several forms. Here its cell has 67 O, 32 Si, 27 H, Hf, La and 10 C in all, on 1.63 nm², which makes 0.61 of the added species per nm².", "definition": "A binding energy is the energy that takes one electron out of that atom's core shell, with the other electrons relaxed and the nuclei held, as in the main line of an X-ray photoelectron spectrum (XPS). It counts from the clean face's vacuum level, with the substrate's own lines held where they are on the clean face, as spectra are aligned in practice. A measured spectrum counts from the sample's Fermi level, and so lies several eV lower, so it's the distances between the lines here, the substrate's included, that compare with one. A shift is this line less the other, so that a positive one is a higher binding energy. Its initial-state part is the change in the depth of the shell's Kohn–Sham level without a hole, and its final-state part is the rest, which is negative where the hole is better screened. Satellites, multiplets and vibrations are left out.", "method": "Plane-wave PAW DFT in VASP 6.6.1, in r²SCAN, HSE06 and PBEsol, all on that one structure, with a cutoff of 450 eV, real-space projectors, Gaussian smearing of 0.05 eV, the Γ point, and the Coulomb kernel cut off across the vacuum. The PAW files are O, Si_GW, H, Hf_sv_GW, La and C. Each energy is the difference of two self-consistent total energies, with and without the hole (ΔSCF). The hole is spherical and has no spin, and the rest of the core is frozen. The runs have no spin. The electron leaves the slab. Our own classical correction turns the thin slab, with a hole in every cell, into a thick solid with one hole. It treats the hole as a charge in a layered dielectric (after Komsa and Pasquarello, Phys. Rev. Lett. 110, 095505, 2013), whose permittivity is the slab's own answer to a field in r²SCAN. With a hole the bands' fillings are held, with few or no empty bands, so VASP's warnings of too few bands and of their order are expected. The energy is minimised until a step gains under 3 meV, or for at most 16 steps (twice, if those still gain over 30), in PBEsol from the ground state's orbitals, and then in each other functional from the last one's. That aims at the state which grows out of the ground state, though where the hole pulls an empty level down, electrons can drift into it. Charges are Bader's, from critic2, and count the hole's own. They're only a rough guide to a shift, since a hole makes its atom's basin swell, and the border between two atoms of one element moves easily. So a species' gain of Bader electrons overstates what the hole draws from the slab, most of all where its atom is bonded to the surface. A bond here is a distance within about 0.4 Å of the sum of two covalent radii.", "scale": "The calculation gives only differences, so each functional is made to match one measured line of each element, which no shift depends on: Hf 4f7/2 at 14.2 eV from the Fermi level in hafnium (as given by the X-Ray Data Booklet), with HSE06 made to match r²SCAN on HfCl4 gas instead; O 1s at 539.9 eV in H2O gas (as given by Ozaki et al., 2016); C 1s at 290.84 eV in CH4 gas (as given by Wang and Chong, 2025); Si 2p3/2 at 107.1 eV in SiH4 gas (our estimate from the 107.3 eV that Ozaki et al., 2016 give for Si 2p, which we take for the doublet's centre). ", "known_errors": "Our lab check was on OH, water and small molecules on oxides, half of them on TiO₂. r²SCAN missed 14 measured shifts between two lines of one element in one sample by 0.30 eV on average, or 11% of their mean size (HSE06 by 0.31 eV and PBEsol by 0.29 eV), and by 1.1 at most, and had the right sign in 14 of the 14 of 0.2 eV or more. It missed 4 distances between lines of unlike elements by 0.34 eV on average, or 0.16% (HSE06 by 0.26 eV and PBEsol by 0.53 eV), and by 0.5 at most. That met our own marks. It had no case like this one, with such a species on this sort of substrate, so these values' errors may be larger. A transition metal's own line in a compound is less sure: r²SCAN missed 6 measured shifts of Ti, Cr, Fe and Co between gases by 0.45 eV on average, or 18% (HSE06 by 0.30 eV). The scale of Hf is set in a metallic crystal, and carries over to other materials less well. On such scales r²SCAN's binding energies of gases were off from measurements by -0.1 to +0.1 eV for Sn, -1.2 to -0.3 eV for Ti, -1.1 to -0.3 eV for Cr, +0.3 to +0.4 eV for Fe and +0.2 to +0.9 eV for Co (at most 0.3%), and no other element was tested. A distance between such a line and another element's has that error too, and shifts between like compounds should be surer. On the molecules by which we chose the PAW files, r²SCAN's shifts differed on average from those of all-electron PySCF, whose whole core relaxes, by 0.04 eV for Hf (2%; 3 molecules; 0.25 eV in the final-state part alone), 0.03 eV for O (2%; 8 molecules; 0.05 eV in the final-state part alone), 0.05 eV for C (1%; 10 molecules; 0.03 eV in the final-state part alone) and 0.18 eV for Si (7%; 6 molecules; 0.11 eV in the final-state part alone). In tests on a few insulators and semiconductors, a line moved by 0.03 eV on average and 0.16 at most with the holes twice as far apart, at the same coverage (21 holes, in PBEsol); by 0.03 eV on average and 0.10 at most with a thicker slab (9 holes, in PBEsol); by 0.01 eV on average and 0.08 at most with a finer k-mesh (15 holes, in PBEsol); by 0.03 eV on average and 0.13 at most with a cutoff of 600 eV and exact projectors (9 holes, in r²SCAN). Between our thin slabs of one compound, the distance of the substrate's own lines from each other varies by up to about 0.4 eV (0.7 in SrTiO₃). No shift of a surface species from a free molecule was checked against measurements, and such a one also has the error of the face's vacuum level. The lines are for this coverage, and include the field of the species in the other cells. In three PBEsol tests outside metals, a quarter of the coverage moved a line by 0.14 to 0.37 eV, or 14 to 27% of the species' change to the vacuum level. A line also depends on its structure: bonds 0.02 Å shorter moved one molecule's Hf 4f by 0.22 eV.", "not_calculated": "La's line, which charge transfer splits in two.", "substrate": {"about": "Its own lines are of a hole on one atom near the clean slab's middle, which is only 4 Å under its outermost atoms, moved by their initial-state shifts to the mean of that element's atoms there.", "binding_energy_eV": {"Si 2p3/2": {"r²SCAN": 108.64, "HSE06": 108.69, "PBEsol": 108.4}, "O 1s": {"r²SCAN": 537.97, "HSE06": 537.95, "PBEsol": 537.94}}, "electronic_permittivity_in_the_slab's_middle_in_r²SCAN": 2.2, "change_of_the_vacuum_level_from_the_clean_face's_in_r²SCAN_eV": -0.02}, "lines": [{"line": "Hf 4f7/2", "atom": "Hf1", "which_is": "Hf in C10H13HfLaO3, bonded to 3 O, and to 2 O of the surface", "atoms_like_it_with_itself": 1, "bond_lengths_ang": {"O": [1.98, 2.0, 2.12], "surface O": [1.97, 2.07]}, "height_over_the_clean_face's_outermost_heavy_atom_ang": 1.1, "doubt": "Its energy was slow to settle, probably as electrons drifted into a level that the hole pulls down. So every functional's value may include some or all of that transfer, and a measured line may be split, or lie higher. ", "binding_energy_eV": {"r²SCAN": 22.16, "HSE06": 22.17, "PBEsol": 21.82}, "shifts": [{"from": "free HfCl4's Hf bonded to 4 Cl", "eV": {"r²SCAN": -2.11, "HSE06": -2.1, "PBEsol": -2.07}, "initial-state_part_in_r²SCAN_eV": -1.78, "final-state_part_in_r²SCAN_eV": -0.33}], "in_r²SCAN": {"bader_charge_without_and_with_the_hole_e": [2.64, 2.82], "species'_gain_of_bader_electrons_with_the_hole": 0.37, "correction_for_the_hole's_images_already_included_eV": 2.17}}, {"line": "O 1s", "atom": "O2", "which_is": "O in C10H13HfLaO3, bonded to H and Hf", "atoms_like_it_with_itself": 1, "bond_lengths_ang": {"H": [0.96], "Hf": [1.98]}, "height_over_the_clean_face's_outermost_heavy_atom_ang": 2.9, "binding_energy_eV": {"r²SCAN": 536.69, "HSE06": 536.69, "PBEsol": 536.73}, "shifts": [{"from": "the substrate's own line", "eV": {"r²SCAN": -1.28, "HSE06": -1.27, "PBEsol": -1.21}, "initial-state_part_in_r²SCAN_eV": -1.27, "final-state_part_in_r²SCAN_eV": -0.01}, {"from": "free H2O's O bonded to 2 H", "eV": {"r²SCAN": -3.21, "HSE06": -3.21, "PBEsol": -3.17}, "initial-state_part_in_r²SCAN_eV": -0.68, "final-state_part_in_r²SCAN_eV": -2.53}], "in_r²SCAN": {"bader_charge_without_and_with_the_hole_e": [-1.25, -0.79], "species'_gain_of_bader_electrons_with_the_hole": 0.19, "correction_for_the_hole's_images_already_included_eV": 2.27}}, {"line": "O 1s", "atom": "O3", "which_is": "O in C10H13HfLaO3, bonded to H and Hf", "atoms_like_it_with_itself": 1, "bond_lengths_ang": {"H": [0.96], "Hf": [2.0]}, "hydrogen_bonds": ["accepted from O, 1.68 Å from the H"], "height_over_the_clean_face's_outermost_heavy_atom_ang": 1.2, "binding_energy_eV": {"r²SCAN": 537.23, "HSE06": 537.2, "PBEsol": 537.26}, "shifts": [{"from": "the substrate's own line", "eV": {"r²SCAN": -0.75, "HSE06": -0.75, "PBEsol": -0.68}, "initial-state_part_in_r²SCAN_eV": -0.67, "final-state_part_in_r²SCAN_eV": -0.08}, {"from": "free H2O's O bonded to 2 H", "eV": {"r²SCAN": -2.67, "HSE06": -2.7, "PBEsol": -2.64}, "initial-state_part_in_r²SCAN_eV": -0.08, "final-state_part_in_r²SCAN_eV": -2.59}], "in_r²SCAN": {"bader_charge_without_and_with_the_hole_e": [-1.31, -0.78], "species'_gain_of_bader_electrons_with_the_hole": 0.17, "correction_for_the_hole's_images_already_included_eV": 2.18}}, {"line": "C 1s", "atom": "C4", "which_is": "C in C10H13HfLaO3, bonded to H, 2 C and La", "atoms_like_it_with_itself": 10, "bond_lengths_ang": {"H": [1.08], "C": [1.41, 1.41], "La": [2.82]}, "height_over_the_clean_face's_outermost_heavy_atom_ang": 2.6, "doubt": "Its energy was slow to settle, probably as electrons drifted into a level that the hole pulls down. So every functional's value may include some or all of that transfer, and a measured line may be split, or lie higher. ", "binding_energy_eV": {"r²SCAN": 289.15, "HSE06": 289.21, "PBEsol": 289.23}, "shifts": [{"from": "free LaCp3's C bonded to H, 2 C and La", "eV": {"r²SCAN": -0.48, "HSE06": -0.47, "PBEsol": -0.5}, "initial-state_part_in_r²SCAN_eV": 0.06, "final-state_part_in_r²SCAN_eV": -0.54}], "in_r²SCAN": {"bader_charge_without_and_with_the_hole_e": [-0.08, -1.27], "species'_gain_of_bader_electrons_with_the_hole": 0.09, "range_of_the_like_atoms'_initial-state_shifts_from_this_one_eV": [-0.16, 0.07], "correction_for_the_hole's_images_already_included_eV": 2.28}}, {"line": "O 1s", "atom": "O5", "which_is": "O in C10H13HfLaO3, bonded to H, Hf and La", "atoms_like_it_with_itself": 1, "bond_lengths_ang": {"H": [0.96], "Hf": [2.12], "La": [2.57]}, "hydrogen_bonds": ["accepted from O, 1.72 Å from the H"], "height_over_the_clean_face's_outermost_heavy_atom_ang": 1.4, "binding_energy_eV": {"r²SCAN": 537.22, "HSE06": 537.2, "PBEsol": 537.25}, "shifts": [{"from": "the substrate's own line", "eV": {"r²SCAN": -0.75, "HSE06": -0.75, "PBEsol": -0.69}, "initial-state_part_in_r²SCAN_eV": -0.44, "final-state_part_in_r²SCAN_eV": -0.31}, {"from": "free H2O's O bonded to 2 H", "eV": {"r²SCAN": -2.68, "HSE06": -2.7, "PBEsol": -2.65}, "initial-state_part_in_r²SCAN_eV": 0.14, "final-state_part_in_r²SCAN_eV": -2.82}], "in_r²SCAN": {"bader_charge_without_and_with_the_hole_e": [-1.32, -0.82], "species'_gain_of_bader_electrons_with_the_hole": 0.16, "correction_for_the_hole's_images_already_included_eV": 2.2}}, {"line": "O 1s", "atom": "O6", "which_is": "surface O bonded to H and Si, and to La of the species", "atoms_like_it_with_itself": 1, "bond_lengths_ang": {"H": [0.99], "Si": [1.63], "species La": [2.65]}, "hydrogen_bonds": ["donated to O, 1.72 Å from the H"], "height_over_the_clean_face's_outermost_heavy_atom_ang": -0.4, "binding_energy_eV": {"r²SCAN": 538.17, "HSE06": 538.16, "PBEsol": 538.09}, "shifts": [{"from": "the substrate's own line", "eV": {"r²SCAN": 0.2, "HSE06": 0.21, "PBEsol": 0.15}, "initial-state_part_in_r²SCAN_eV": 0.25, "final-state_part_in_r²SCAN_eV": -0.05}], "in_r²SCAN": {"bader_charge_without_and_with_the_hole_e": [-1.52, -0.89], "correction_for_the_hole's_images_already_included_eV": 2.11}}, {"line": "O 1s", "atom": "O7", "which_is": "surface O bonded to H and Si, and to La of the species", "atoms_like_it_with_itself": 1, "bond_lengths_ang": {"H": [0.97], "Si": [1.65], "species La": [2.69]}, "height_over_the_clean_face's_outermost_heavy_atom_ang": 0.0, "binding_energy_eV": {"r²SCAN": 538.95, "HSE06": 538.95, "PBEsol": 538.86}, "shifts": [{"from": "the substrate's own line", "eV": {"r²SCAN": 0.98, "HSE06": 0.99, "PBEsol": 0.92}, "initial-state_part_in_r²SCAN_eV": 0.82, "final-state_part_in_r²SCAN_eV": 0.16}], "in_r²SCAN": {"bader_charge_without_and_with_the_hole_e": [-1.49, null], "correction_for_the_hole's_images_already_included_eV": 2.12}}, {"line": "O 1s", "atom": "O8", "which_is": "surface O bonded to Si, and to Hf of the species", "atoms_like_it_with_itself": 2, "bond_lengths_ang": {"Si": [1.6], "species Hf": [2.07]}, "height_over_the_clean_face's_outermost_heavy_atom_ang": 0.0, "binding_energy_eV": {"r²SCAN": 536.41, "HSE06": 536.39, "PBEsol": 536.45}, "shifts": [{"from": "the substrate's own line", "eV": {"r²SCAN": -1.56, "HSE06": -1.56, "PBEsol": -1.49}, "initial-state_part_in_r²SCAN_eV": -0.93, "final-state_part_in_r²SCAN_eV": -0.63}], "in_r²SCAN": {"bader_charge_without_and_with_the_hole_e": [-1.5, -0.85], "range_of_the_like_atoms'_initial-state_shifts_from_this_one_eV": [0.0, 0.35], "correction_for_the_hole's_images_already_included_eV": 2.12}}], "agreement_of_the_functionals": {"shifts_whose_sign_they_agree_on": 11, "shifts_whose_sign_they_disagree_on": 0, "their_mean_span": "0.06 eV, or 4% of the shifts' mean size"}, "clean_face's_top_atoms'_binding_energies_in_r²SCAN_eV": ["O bonded to H and Si, 0.3 Å deep: 538.52", "O bonded to 2 Si, 1.3 Å deep: 538.13", "O bonded to 2 Si, 1.9 Å deep: 538.04", "O bonded to 2 Si, 2.9 Å deep: 537.98"], "structure": {"about": "In Å, with z along the outward normal. The atoms with lines are numbered, and the rest of the species and the slab's nearest atoms follow.", "cell_ang": [[12.857, 0.0, 0.0], [-2.052, 12.692, 0.0], [0.0, 0.0, 23.0]], "atoms": ["Hf1 0.00 0.00 0.00", "O2 -0.63 -0.34 1.84", "O3 -0.10 1.99 0.19", "C4 3.60 0.44 1.56", "O5 0.86 -1.90 0.39", "O6 2.02 -3.24 -1.48", "O7 5.45 -3.06 -1.03", "O8 1.79 0.06 -1.03", "H 0.41 -2.31 1.14", "H 0.47 2.65 0.59", "H -1.11 0.30 2.38", "La 3.42 -2.16 0.49", "C 3.81 -3.75 2.77", "C 2.43 -3.87 2.50", "C 2.28 -4.64 1.32", "C 3.56 -4.98 0.85", "C 4.51 -4.42 1.75", "H 4.24 -3.24 3.61", "H 1.63 -3.47 3.11", "H 1.34 -4.91 0.85", "H 3.78 -5.56 -0.03", "H 5.58 -4.52 1.68", "C 4.54 0.45 0.50", "C 4.09 -0.41 2.58", "C 5.34 -0.93 2.14", "C 5.61 -0.39 0.87", "H 4.45 1.00 -0.42", "H 2.68 1.01 1.60", "H 3.61 -0.61 3.52", "H 5.97 -1.60 2.70", "H 6.49 -0.59 0.27", "H 5.62 -4.01 -0.94", "H 1.25 -2.89 -0.97", "Si 2.04 0.80 -2.43", "Si 1.88 -3.98 -2.93", "Si 5.75 -2.37 -2.49", "H -1.35 2.85 -0.52", "O -1.44 -0.32 -1.30", "O 3.31 1.81 -2.38", "O 4.39 -1.54 -2.79", "O 2.45 -2.93 -4.03", "O 0.73 1.67 -2.83", "O 2.77 -5.32 -2.94", "O 2.26 -0.29 -3.62", "O 5.96 -3.52 -3.60", "O 5.92 -6.40 -1.40", "O -2.05 3.37 -0.99", "O 7.00 -1.36 -2.40", "O 0.37 -4.44 -3.24", "O 5.83 2.01 -3.06", "Si 3.24 -1.52 -3.95", "Si 4.35 2.61 -3.32", "H 6.81 -6.47 -1.04", "Si -1.76 -0.85 -2.78", "O -0.95 -2.24 -2.99"]}, "run_times": ["the ground state of a slab in VASP, in PBEsol and then r²SCAN and then HSE06, with its answer to a field (138 atoms): 1,095 s on 16 vCPUs (AMD EPYC).", "a core hole of a slab in VASP, in PBEsol and then r²SCAN and then HSE06, 8 runs (138 atoms): 761 to 1,031 s each on 16 vCPUs (AMD EPYC)."]}